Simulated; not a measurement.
{"formula": "TlSrNpBr6", "space_group": "P-31c", "property": "orbital make-up of the electronic states", "method": {"name": "r²SCAN+U (U = 1 eV on Np), with Löwdin's projections of the states", "program": "dft", "known_error": "We haven't tested it with a U on an f shell, and without a U another choice of orbitals often changes a share by 10 to 60% of itself, and typically moves a centre by 0.1 eV, or by 0.3 for an early metal's d and 0.7 for a metal's p."}, "notes": ["The DFT code projects the states on free atoms' orbitals, made orthogonal by Löwdin's method, and our own script averages over energy, so counts and shares are approximate.", "A shell's centre is the mean energy of the middle 80% of its filled states, over all its element's atoms, and its marks are the means around their 10% and 90% points. Its count includes its share of the bonds, so a formally empty shell has one too.", "Energies are from the valence-band top, and states are counted down to −12 eV, or −17 for Tl 6s, Tl 6p, Np 6d and Br 4p. A shell may have gaps between its marks, so its centre is a mean and needn't be a level. Weight in a distant band can pull a mark far out, and the centre too.", "The U lowers the filled states of the shell that it acts on and raises the empty ones, so these figures depend on its size.", "In reality the 5f states of Np are much changed by spin–orbit coupling and by correlation, which are left out, so their figures are only a rough guide.", "The shares of the highest filled and the lowest empty state are means over any states that are degenerate with them. Those within 0.3 eV can differ, since a flatter band nearby can outweigh that state.", "The rest of the states lies in shells that aren't named, such as most elements' outer s, or in no orbital, as between the atoms. Most metals' empty p shells aren't projected on, so their neighbours' counts and shares take in part of that weight.", "The empty d shell of Sr is projected on for the shares, and not for the counts.", "The d shells of Sr and Np are wide enough to take in part of the neighbours' states, so their weight in the filled states can be too high.", "These states are calculated without spin–orbit coupling, which would split Br 4p and Tl 6p.", "The remaining notes are on the crystal's structure and ground state.", "The ground state's moments on neptunium are the spins alone, without the orbital moments that spin–orbit coupling brings. The real moments on neptunium, and their order, may be quite different, or they may vanish.", "With spin–orbit coupling a gap in r²SCAN+U is usually too narrow, so it needn't be nearer the real one than the gap without.", "r²SCAN+U can choose the wrong magnetic order, or give one to a crystal that really has none."], "caution": "The crystal's structure or ground state is in some doubt; see the notes after the results.", "structure": {"cell": {"a": 7.811, "c": 13.683}, "sites": [["Tl", "2b", 0, 0, 0], ["Sr", "2c", "1/3", "2/3", 0.25], ["Np", "2d", "2/3", "1/3", 0.25], ["Br", "12i", 0.0129, 0.3682, 0.6309]], "relaxed_in": "r²SCAN+U (U = 1 eV on Np)", "starting_structure": "a calculated one from the Alexandria database"}, "values": {"filled_shells": {"Tl 6s": {"electrons_per_atom": 2.0, "centre_eV": -4.1, "lower_mark_eV": -4.9, "upper_mark_eV": -1.3}, "Tl 6p": {"electrons_per_atom": 0.7, "centre_eV": null, "lower_mark_eV": null, "upper_mark_eV": -2.0}, "Np 6d": {"electrons_per_atom": 1.7, "centre_eV": null, "lower_mark_eV": null, "upper_mark_eV": -2.1}, "Np 5f": {"electrons_per_atom": 4.2, "centre_eV": -0.3, "lower_mark_eV": -1.9, "upper_mark_eV": 0.0}, "Br 4p": {"electrons_per_atom": 5.5, "centre_eV": -2.3, "lower_mark_eV": -3.2, "upper_mark_eV": -1.5}}, "shares_within_0.3_eV_of_the_valence_band_top_percent": {"Np 5f": 87, "Br 4p": 11, "the rest": 1}, "shares_within_0.3_eV_of_the_conduction_band_bottom_percent": {"Np 5f": 96, "Br 4p": 2, "Tl 6p": 1, "the rest": 1}, "shares_of_the_highest_filled_state_percent": {"Np 5f": 77, "Br 4p": 20, "Tl 6s": 1, "the rest": 1}, "shares_of_the_lowest_empty_state_percent": {"Np 5f": 97, "Tl 6p": 1, "Br 4p": 1, "the rest": 1}, "other_spins_edge_below_the_valence_band_top_eV": 0.84, "other_spins_edge_above_the_conduction_band_bottom_eV": 0.83, "top_and_bottom_have_opposite_spins": false}, "ground_state": {"method": "r²SCAN+U", "program": "dft", "energy_above_hull_meV_per_atom": 46, "magnetic_order": "ferromagnetic", "kind_of_order_is_decided_in_this_method": false}, "notes_on_the_results": {"notes": ["Part of Tl 6p lies far down, among the s bands, which pull its lower mark down to −14.4 eV, and can pull its centre too, which comes out at −4.55 eV, so neither is given as a value.", "Part of Np 6d lies far down, among the s bands, which pull its lower mark down to −14.5 eV, and can pull its centre too, which comes out at −4.22 eV, so neither is given as a value.", "The remaining notes are on the crystal's structure and ground state.", "The magnetic order is undecided, since the lowest states are too close to rank with confidence. The spins lie 7.8 Å or more apart and hardly couple, so they would be paramagnetic at all but the lowest temperatures.", "The electrons with a U may settle in several states, and this is the lowest that a search found in this cell."]}, "run_times": {"this_property": ["r²SCAN+U single point with density of states, 2 runs (18 atoms, 48 k-points, 256-point k-mesh for the density of states, spin-polarised): 93 s to 1.8 min each on 16 vCPUs (Intel Xeon).", "Of these, the runs added for the analysis of the shells (methods run: r²SCAN+U) used 25 vCPU-minutes.", "Of these, the runs added for the analysis of the band edges (methods run: r²SCAN+U) used 29 vCPU-minutes.", "A calculation may also rest on runs that weren't added for it."]}}